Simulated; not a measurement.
{"film": "amorphous In–Zn oxide (In:Zn = 2:1)", "defect": "one added H", "method": "Plane-wave PAW DFT in VASP 6.6.1, with the potentials In_d, Ga_d_GW, Zn, O and H, at 450 eV, in a periodic amorphous cell of about 72 metal atoms, made self-consistent at the one k-point (¼, ¼, ¼). Each run begins with a rough one in PBEsol, which in a charged cell gives a BRMIX warning, as it starts from neutral atoms. Every run is a single point at a structure that r²SCAN relaxed in our DFT code, in a cell that a learned potential had quenched. A defect's structure is a minimum from a search about one site. It needn't be the lowest there, nor its charge the stable one. The cell has one defect for about 100 O, and a uniform background cancels any charge. Its O are matched to the perfect film's by the least movement, which also names any vacant site, and a distance from the defect is from the nearest of that site and its H. r²SCAN and LAK are meta-GGAs, and HSE06 is a screened hybrid. A quadrupole coupling, as NMR sees it, is C_Q = eQV_zz/h, where V_zz is the largest principal value in size of the electric field gradient at the nucleus, with the atoms at rest and no spin. η is that tensor's asymmetry, from 0 to 1, and near 1 the sign of C_Q means little. Q is 2.85783 for ²H, −25.58 for ¹⁷O, 772 for ¹¹⁵In, 107 for ⁷¹Ga and 122 for ⁶⁷Zn, in mb (Pyykkö, Mol. Phys. 116, 1328, 2018), the last good to 8%. The cores are frozen, so their polarisation is left out. The atoms described are any H, any hydroxyl's O, the nearest metal to any H on metal and, where electrons are trapped, the nearby metal or pair of metals whose spheres gain most s electrons in r²SCAN. Beside an H, those must also match the metals that hold the electrons in our DFT code. If that leaves no O or no metal, the most changed one is added, which is that within 4 Å whose 1s level the defect moves most, up or down. In, Ga and Zn count as bonded to O within 2.65, 2.35 and 2.5 Å, and to H within 2.45, 2.2 and 2.25, and H to O within 1.3.", "film's_making": "The film is modelled by 8 cubic, periodic and stoichiometric cells of 168 atoms, with no surface and no hydrogen of their own. A learned potential cooled each from a melt, at 30 K/ps from 1,900 to 700 K, at no pressure. Most compositions were cooled more slowly, but those like this one then tend to crystallise. r²SCAN relaxed the cells to zero pressure, though a cube keeps a shear stress of about 1 GPa, and aged them: it put a vacancy (neutral, and +2) or a proton at each O, or a hydride beside each metal atom, relaxed, undid that and relaxed again, and kept any form that was over 0.04 eV lower with no O–O or metal–metal bond. A wider search can still find lower ones. A sputtered or ALD film isn't made so, and its structure may differ.", "known_errors": "Against PySCF's r²SCAN with all electrons in 11 small molecules, the gradients at In, Ga and Zn were on average 10 to 12% too small with the usual potentials, and 2 to 4% with semicore ones, which free the next s and p shells. With either they were about 4% too small at O, and 3% too large at H. In four cells of amorphous InGaZnO₄, semicore potentials raised In's by 10%, Ga's by 9% and Zn's by 4%. No value here is corrected for that. In five defects' cells with the usual potentials, a cutoff of 600 eV or four k-points moved an element's in r²SCAN by under 1% on average. No larger cell was tried, and no second code has repeated a film.", "lab_check": "Against seven measured couplings of Zn, Ga and O in crystalline oxides and hydroxides, r²SCAN's median miss was 20%, which misses our bar of 15%, LAK's 20% and HSE06's 18%. r²SCAN's were 20 to 26% too small at three Ga, 43% at the one Zn, and up to 17% too large at three O. With semicore potentials, which we tried afterwards, its median miss was 18%. We found none at In or H, or in a film.", "series": "Quadrupole couplings: added H atoms in amorphous In–Zn oxide (In:Zn = 2:1)", "cell": {"name": "cell 1, site 127, from a later search", "atoms_with_no_defect": "In48 Zn24 O96", "side_Å": 13.05, "film's_density_g/cm³": 6.48}, "charge": "−1", "hydrogen_is": "H on metal", "atoms_within_4_Å_of_the_defect_or_described_below,_by_their_numbers_in_this_cell,_xyz_in_Å": "H 168: 0.00 0.00 0.00; Zn 67: -0.19 0.75 -1.47; In 42: -1.12 -1.74 -0.16; O 90: -1.31 -0.81 -2.18; O 167: 2.61 -0.85 -0.10; O 135: -2.72 -0.33 0.31; O 106: 1.35 0.01 -2.57; O 94: -0.37 -2.32 1.85; In 4: 2.74 1.25 0.24; O 114: 1.34 2.35 1.35; O 118: -0.57 2.62 -1.69; Zn 64: 0.40 -1.64 -2.87; O 129: 0.13 -3.04 -1.41; In 22: -1.44 3.64 -0.12; In 12: 1.49 1.56 3.31; O 76: 3.20 0.52 2.27", "about_this_form": ["This form came from a search for H on metal, which usually isn't the lowest at this charge: in r²SCAN a hydroxyl beside a metal–metal bond is often lower."], "nuclei": [{"nucleus": "²H of atom 168", "is": "an H on metal", "neighbours_(and_how_many_O_each_metal_has)": "Zn at 1.67 Å (3 O), In at 2.07 Å (5 O); nearest O at 2.67 and 2.75 Å", "C_Q_MHz": {"r²SCAN": 0.04, "LAK": 0.041, "HSE06": 0.042}, "η": {"r²SCAN": 0.76, "LAK": 0.78, "HSE06": 0.75}}, {"nucleus": "¹⁷O of atom 90", "is": "the most changed O within 4 Å", "neighbours_(and_how_many_O_each_metal_has)": "Zn at 1.92 Å (4 O), Zn at 2.02 Å (4 O), Zn at 2.05 Å (3 O), In at 2.23 Å (5 O)", "from_the_defect_Å": 2.67, "in_the_perfect_film": "Zn at 1.91 Å (4 O), Zn at 1.96 Å (4 O), In at 2.20 Å (5 O), Zn at 2.22 Å (5 O)", "moved_from_there_Å": 0.1, "in_the_perfect_film_in_r²SCAN": {"C_Q_MHz": 2.89, "η": 0.36}, "C_Q_MHz": {"r²SCAN": -1.37, "LAK": -1.26, "HSE06": -1.4}, "η": {"r²SCAN": 0.41, "LAK": 0.38, "HSE06": 0.47}}, {"nucleus": "⁶⁷Zn of atom 67", "is": "the nearest metal to an H on metal", "neighbours": "O at 1.91, 2.03 and 2.05 Å; H at 1.67 Å; nearest metal Zn at 2.84 Å", "from_the_defect_Å": 1.67, "in_the_perfect_film": "O at 1.87, 1.91, 2.00 and 2.33 Å; nearest metal Zn at 2.92 Å", "moved_from_there_Å": 0.79, "in_the_perfect_film_in_r²SCAN": {"C_Q_MHz": 35.7, "η": 0.86}, "C_Q_MHz": {"r²SCAN": -19.3, "LAK": -19.6, "HSE06": -20.1}, "η": {"r²SCAN": 0.77, "LAK": 0.79, "HSE06": 0.77}}], "other_atoms_within_4_Å": {"columns": "the atom (and its neighbours), its distance from the defect in Å, C_Q in MHz in the perfect film in r²SCAN, the same here in r²SCAN, LAK and HSE06, and η here in r²SCAN", "rows": ["In 42 (5 O and 1 H, was 5 O) 2.07 262 113 111 120 0.22", "O 167 (In3) 2.75 3.94 4.68 4.42 4.89 0.39", "O 135 (In3) 2.76 5.03 5.15 4.76 5.40 0.61", "O 106 (In2Zn2) 2.90 1.17 1.26 1.22 1.32 0.32", "O 94 (In3Zn) 2.99 3.32 3.23 3.05 3.28 0.32", "In 4 (5 O) 3.02 279 272 268 290 0.73", "O 114 (In2Zn) 3.02 4.99 5.15 4.91 5.33 0.61", "O 118 (In2Zn) 3.17 5.19 5.45 4.97 5.78 0.23", "Zn 64 (4 O, was 5 O) 3.34 23.8 27.3 27.7 27.7 0.50", "O 129 (In2Zn2) 3.35 2.63 2.69 2.56 2.82 0.33", "In 22 (5 O) 3.91 -224 -172 -170 -184 0.29", "In 12 (5 O) 3.95 -183 174 171 184 0.72", "O 76 (In4) 3.96 2.41 2.30 2.17 2.34 0.74"]}, "run_times": ["r²SCAN ground state, with core levels and field gradients, in VASP, 2 runs (168 to 169 atoms): 405 to 677 s each on 16 vCPUs (AMD EPYC).", "LAK ground state, with core levels and field gradients, in VASP (169 atoms): 755 s on 16 vCPUs (Intel Xeon).", "HSE06 ground state, with core levels and field gradients, in VASP (169 atoms): 2,099 s on 16 vCPUs (Intel Xeon)."]}